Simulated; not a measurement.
{"formula": "SrMgBe2H8", "space_group": "P-3", "property": "relaxed structure and formation energy", "method": {"name": "r²SCAN", "program": "dft", "known_error": "On compounds other than oxides and halides in our tests, it missed measured formation enthalpies by 0.06 eV per atom and volumes by 1.6% on average. Its competing phases and elements may have used any of our builds. Put on one zero, their energies agreed within 0.13 meV per atom in nine of ten, but about one magnetic run in fifty ended in another state."}, "notes": ["A learned potential took the relaxation's first steps, and DFT finished it. No distortion of lower symmetry was looked for, except any that an order of spins or orbitals brings, so the crystal may be unstable against one.", "The hull is built from a list of measured and predicted phases of these elements, in the same method. Most of those were relaxed by a learned potential and then loosely by DFT, which in a few left the potential's cell as it was.", "The formation energy leaves out zero-point energy, which matters with so much hydrogen.", "A label such as H1 counts that element's sites, in the structure's order.", "The formation energy is relative to fcc Sr (ferromagnetic in r²SCAN, unlike the real metal; the moments lower that metal by about 8 meV per Sr atom), hcp Mg, hcp Be and H₂ molecules.", "Our list of phases has no other structure of this formula, so none was compared.", "The gap in r²SCAN is typically 20 to 30% too narrow, by our tests."], "structure": {"cell": {"a": 4.501, "c": 6.915}, "sites": [["Sr", "1a", 0, 0, 0], ["Mg", "1b", 0, 0, 0.5], ["Be", "2d", "1/3", "2/3", 0.2625], ["H", "2d", "1/3", "2/3", 0.0542], ["H", "6g", 0.0558, 0.3421, 0.3166]], "relaxed_in": "r²SCAN", "before_relaxation": {"source": "a calculated one from the Alexandria database", "space_group": "P-3", "cell": {"a": 4.467, "c": 6.925}, "sites": [["Sr", "1a", 0, 0, 0], ["Mg", "1b", 0, 0, 0.5], ["Be", "2d", "1/3", "2/3", 0.2632], ["H", "2d", "1/3", "2/3", 0.0548], ["H", "6g", 0.0467, 0.3425, 0.3162]]}}, "values": {"formation_energy_eV_per_atom": -0.345, "energy_above_hull_meV_per_atom": 2, "cohesive_energy_eV_per_atom": 2.83, "band_gap_eV": 4.71, "gap_is_direct": false, "least_direct_gap_eV": 5.15, "density_g_per_cm3": 1.89, "volume_Å3_per_atom": 10.11, "magnetic_order": "none", "dimensions_of_bonding": 3, "is_polar": false, "nearest_neighbours_Å": {"Be–H": 1.42, "Mg–H": 1.91, "Sr–H": 2.62}, "neighbours": {"Sr": "12 H (6 at 2.62 and 6 at 2.63 Å) [distorted SrH₁₂ cuboctahedron]", "Mg": "6 H at 1.91 Å [MgH₆ octahedron, angles 81 to 99°]", "Be": "4 H (3 at 1.42 and 1 at 1.44 Å) [BeH₄ tetrahedron, angles 105 to 113°]", "H1": "1 Be at 1.44 Å and 3 Sr at 2.63 Å", "H2": "1 Be at 1.42 Å, 1 Mg at 1.91 Å and 1 Sr at 2.62 Å"}, "shortest_distances_of_other_pairs_Å": {"Mg–Be": 3.07, "Sr–Be": 3.17, "Sr–Mg": 3.46}, "lowest_mixture_of_other_formulas": [{"formula": "MgBeH4", "space_group": "Pnma", "share_of_atoms": 0.5, "formation_energy_eV_per_atom": -0.179, "structure_is_from": "our own calculations"}, {"formula": "SrBeH4", "space_group": "Pnma", "share_of_atoms": 0.5, "formation_energy_eV_per_atom": -0.516, "structure_is_by_analogy": true}], "energy_above_that_mixture_meV_per_atom": 2}, "notes_on_the_results": {"notes": ["Through its 12 H, Sr shares faces with 2 Mg, and edges with 6 Sr and 6 Be. Through its 6 H, Mg shares faces with 2 Sr, and corners with 6 Be. Through its 4 H, Be shares edges with 3 Sr, and corners with 3 Mg.", "The relaxed crystal is itself among the listed phases, one from Alexandria.", "No moments survive from a start with parallel spins.", "The band gap is indirect, from a point near k = (0.02, 0.11, 0.05) to M. The least direct gap lies at a point near k = (0.27, −0.24, 0.25). Here k is in the reciprocal axes of the conventional cell."]}, "run_times": {"relaxation_and_ground_state": ["The learned potential PET-MAD, first guess at the structure, which DFT may not use (12 atoms): 10 s on 4 vCPUs (AMD EPYC).", "r²SCAN single point, 2 runs (12 atoms): 7 s (384 k-points) and 8 s (81 k-points, spin-polarised) on 4 vCPUs (Intel Xeon).", "r²SCAN relaxation (12 atoms, 81 k-points, 6 steps): 7 s on 4 vCPUs (Intel Xeon).", "r²SCAN single point with band energies, 3 runs (12 atoms, 81 k-points): from 5 s (bands at 38 k-points) to 7 s (bands at 66 k-points) on 4 vCPUs (Intel Xeon), summing to 19 s.", "Together these used 3.4 vCPU-minutes."]}}